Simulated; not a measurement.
{"formula": "Nb2C", "space_group": "P-3m1", "property": "surface energy and work function", "of": {"face": "(0 1 -1 1)", "termination": "Nb, with C at 0.20 Å beneath it as cut"}, "method": {"name": "r²SCAN on a slab", "program": "dft", "known_error": "In our r²SCAN tests, work functions were 0.2 eV too low on average and up to 0.7 (37 faces of 16 crystals), and five elements' mean surface energies within 21% of measurement; compounds' are untested."}, "notes": ["The surface stress is rough: in our test on one face of a metal, it went from 0.8 to 1.9 N/m with the mesh and the thickness.", "The cut breaks 39.4 Nb–Nb (3.08 to 3.13 Å) and 11.3 Nb–C (2.20 Å) bonds per nm², for the two new faces together.", "The slab is bare and stoichiometric. A learned potential (PET-OMat) chose its cut and starting positions, from which r²SCAN relaxed it. A reconstruction may have been missed, and no other thickness was tried.", "The remaining notes are on the crystal's structure and ground state.", "A real form can lie above another if it is made at high pressure or temperature. DFT can also misrank two forms, as r²SCAN puts rutile above anatase, and hcp Co above bcc."], "caution": "The crystal's structure or ground state is in some doubt; see the notes after the results.", "structure": {"cell": {"a": 3.133, "c": 4.983}, "sites": [["Nb", "2d", "1/3", "2/3", 0.2504], ["C", "1a", 0, 0, 0]], "relaxed_in": "r²SCAN", "starting_structure": "a calculated one from the Materials Project", "slab": {"atoms": 21, "thickness_A": 16.7, "surface_cell": {"a": 3.13, "b": 5.89, "gamma": 105.4}}}, "values": {"surface_energy_J_per_m2": 2.46, "work_function_eV": 4.33, "tensile_surface_stress_averaged_over_directions_N_per_m": 2.6, "outer_atoms_move_out_from_slab_middle_A": {"Nb": -0.14}}, "ground_state": {"method": "r²SCAN", "program": "dft", "energy_above_hull_meV_per_atom": 11, "magnetic_order": "none"}, "notes_on_the_results": {"notes": ["The remaining notes are on the crystal's structure and ground state.", "The crystal lies 11 meV per atom above another structure of this formula, one from the Materials Project in space group Pnma."]}, "run_times": {"this_property": ["The learned potential PET-OMat, first guess at the structure, which DFT may not use (3 atoms): 9 s on 4 vCPUs (Intel Xeon).", "The learned potential PET-OMat, screening and relaxations of candidate slabs, 3 runs (at most 112 atoms): from 19 s (1 face) to 83 s (12 faces) on 16 vCPUs (AMD EPYC), summing to 2.3 min.", "r²SCAN relaxation in a fixed cell (9 atoms, 144 k-points, cell with vacuum, 4 steps): 13 s on 4 vCPUs (AMD EPYC).", "r²SCAN relaxation in a fixed cell, 2 runs (cell with vacuum): 24 s (18 atoms, 96 k-points, 7 steps) and 29 s (21 atoms, 84 k-points, 6 steps) on 16 vCPUs (AMD EPYC).", "r²SCAN single point, 4 runs: from 12 s (3 atoms, 4,536 k-points) to 35 s (3 atoms, 5,040 k-points) on 4 vCPUs (AMD EPYC), summing to 93 s.", "r²SCAN single point, 2 runs (cell with vacuum): 21 s (18 atoms, 198 k-points) and 34 s (21 atoms, 180 k-points) on 16 vCPUs (AMD EPYC).", "Together these used 73 vCPU-minutes.", "These runs were for 3 cuts of its faces together."]}}